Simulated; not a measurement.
{"formula": "HfOsSi", "space_group": "P-62m", "property": "optical response and colour of a metal", "method": {"name": "r²SCAN", "program": "dft", "known_error": "In our tests on 21 metals, its reflectance near 633 nm missed the measured one by 4 percentage points in the median, but by 19 to 28 in copper, TiN and AuAl₂, and in an earlier test by 38 in VN."}, "notes": ["The spectrum is that of independent particles, without local fields or spin–orbit coupling. The free electrons' damping isn't calculated, but taken as 0.1 eV. The transitions between bands are smeared by 0.1 eV, and their lifetimes, which would smooth peaks and dips, are left out.", "A reflectance is a flat surface's at normal incidence, and the colour is that of its mirror reflection in daylight. They and ε are means over polarisations. The film is free-standing and has that mean ε, and the sunlight is AM1.5G. The sphere is far smaller than the wavelength, and a value for a range is a mean over photon energy. The dip is the lowest clear local minimum from 390 to 750 nm, and its place is only rough.", "The lowest plasmon is taken as the first energy at which ε₁ rises through zero with an ε₂ under 2, or under 5 if that zero is sharp. The strongest peak of energy loss can lie far higher. Over 8 eV ε₁ often grazes zero, so the plasmon can be many eV wide, and another zero could have counted. Its energy hasn't been tested against measurement.", "The remaining notes are on the crystal's structure and ground state.", "A real form can lie above another if it is made at high pressure or temperature. DFT can also misrank two forms, as r²SCAN puts rutile above anatase, and hcp Co above bcc."], "caution": "The crystal's structure or ground state is in some doubt; see the notes after the results.", "values": {"unscreened_plasma_energy_of_free_electrons_eV": 4.33, "least_unscreened_plasma_energy_over_polarisations_eV": 2.53, "polarisation_of_plasmon_and_onset": "along c", "lowest_plasmon_eV": 21.97, "interband_onset_eV": null, "reflectance_percent": {"450 nm": 51, "550 nm": 45, "633 nm": 39, "650 nm": 40}, "permittivity_at_633_nm": {"ε1": 8.5, "ε2": 11}, "dip_in_reflectance": {"wavelength_nm": 630, "reflectance_percent": 39}, "interband_ε2": {"0.5 eV": 19, "0.75 eV": 25, "1 eV": 29, "1.25 eV": 21, "1.5 eV": 16, "2 eV": 11, "3 eV": 20, "5 eV": 9.9}, "colour_CIELAB": {"L*": 72, "a*": -3, "b*": -7, "C*": 7}, "sunlight_absorbed_by_an_opaque_piece_percent": 47, "daylight_through_a_10_nm_film_percent": 28, "width_of_hyperbolic_range_eV": 0.2, "absorption_of_a_small_sphere_in_water_um2_per_um3": {"400 to 700 nm": 10, "700 to 1350 nm": 6.0}, "mean_interband_ε2_from_800_to_2500_nm": 23}, "structure": {"cell": {"a": 6.599, "c": 3.722}, "sites": [["Hf", "3f", 0.4161, 0, 0], ["Os", "3g", 0.7533, 0, 0.5], ["Si", "1a", 0, 0, 0], ["Si", "2d", "1/3", "2/3", 0.5]], "relaxed_in": "r²SCAN", "starting_structure": "a calculated one from the Materials Project"}, "ground_state": {"method": "r²SCAN", "program": "dft", "energy_above_hull_meV_per_atom": 18, "magnetic_order": "none"}, "notes_on_the_results": {"notes": ["The free electrons' plasma energy is 4.33 eV (2.5 across c and 6.6 along c). The plasmon is given for light polarised along c, where the crystal conducts best. That polarisation's ε₁ first rises through zero at 1.75 eV, but with an ε₂ of 10 that is too damped to count as a plasmon. The lowest zero that is sharp, or has little loss, is the plasmon at 21.97 eV.", "Up to 8 eV, the mean ε₂ of the transitions between bands has local peaks of 33 at 0.9 eV and 22 at 2.7 eV. For light polarised along c, the ε₂ of the transitions between bands is already over 1 at 0.3 eV, the lowest energy that is looked at, so no onset is given. A clear window, in which it stays under 1 just above the plasmon, is looked for only where the plasmon lies under 5 eV.", "At 633 nm, depending on the polarisation, it reflects 40% across c and 37% along c, a contrast of 4 points by the unrounded values.", "Between 0.5 and 5 eV, a small sphere of it in water absorbs with its most prominent peak at 1.86 eV, where its cross-section for each volume is 11 μm² per μm³ and ε is 1.7 + 10i for the polarisation that absorbs most. By 5 eV that cross-section has risen further, to 49. The sphere's plasmon needs ε₁ near −3.5 and a small ε₂.", "From 0.60 eV to 0.80 eV the crystal is hyperbolic: ε₁ is negative for one polarisation and positive for another, and in both larger in size than ε₂. The loss matters least at 0.69 eV, where ε is 27 + 24i across c and −68 + 37i along c. Its lower end is set by the positive ε₁, and just beyond it ε is 21 + 22i across c. Its upper end is set by the positive ε₁, and just beyond it ε is 30 + 31i across c.", "The remaining notes are on the crystal's structure and ground state.", "The crystal lies 18 meV per atom above another structure of this formula, one from the Materials Project in space group Ima2."]}, "run_times": {"this_property": ["r²SCAN single point with independent-particle optics (9 atoms, 588 k-points, 73 empty bands, k·p interpolation between the k-points): 86 min on 4 vCPUs (AMD EPYC)."]}}